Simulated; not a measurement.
{"formula": "Cs2NaScCl6", "space_group": "Fm-3m", "property": "effective masses", "method": {"name": "r²SCAN+rVV10 without spin–orbit coupling or phonons, as the bare bands' conductivity masses, averaged over each edge's carriers at 300 K", "program": "The DFT code and BoltzTraP2 26.3.1"}, "notes": ["The distance to the next band is the least at one k-point, among the states within 0.1 eV of the edge.", "Spin–orbit coupling splits a degenerate valence top, and in our tests on nine cubic crystals made the holes' density-of-states mass 1.8 times lighter.", "The remaining notes are on the crystal's structure and ground state.", "The gap of a halide in r²SCAN+rVV10 is typically 25 to 35% too narrow, by our tests."], "caution": "Some of these results are doubtful; see the notes after them.", "values": {"electron_mass_mₑ": 4.1, "electron_density_of_states_mass_mₑ": 14, "effective_density_of_conduction_states_at_300_K_per_cm3": 1.3e+21, "conduction_bottom_at": "X", "distance_to_the_next_conduction_band_eV": 0.0, "hole_mass_mₑ": 2.3, "hole_density_of_states_mass_mₑ": 8.5, "effective_density_of_valence_states_at_300_K_per_cm3": 6.2e+20, "valence_top_at": "Γ", "distance_to_the_next_valence_band_eV": 0.0}, "structure": {"cell": {"a": 10.406}, "sites": [["Cs", "8c", 0.25, 0.25, 0.25], ["Na", "4a", 0, 0, 0], ["Sc", "4b", 0.5, 0.5, 0.5], ["Cl", "24e", 0.2613, 0, 0]], "relaxed_in": "r²SCAN+rVV10", "starting_structure": "a calculated one from the Materials Project"}, "ground_state": {"method": "r²SCAN+rVV10", "program": "dft", "energy_above_hull_meV_per_atom": 0, "magnetic_order": "none"}, "notes_on_the_results": {"notes": ["The conduction band comes within 0.02 eV of its bottom at Γ too.", "Three bands meet at the valence top, to within 5 meV."], "on_the_method": {"known_error": "We have no test on bands as narrow as its electrons', whose masses depend strongly on the functional, and whose real carriers often hop as small polarons, while in our tests the holes' masses of nine semiconductors were 13% off HSE06's."}}, "run_times": {"this_property": ["r²SCAN+rVV10 single point with band energies, 3 runs (10 atoms, 3×3×3 k-mesh): from 6 s (bands at 16 k-points) to 7 s (bands at 1 k-point) on 4 vCPUs (Intel Xeon), summing to 19 s.", "r²SCAN+rVV10 single point with band energies, 4 runs (10 atoms, 3×3×3 k-mesh): from 8 s (bands at 133 k-points) to 15 s (bands at 320 k-points) on 16 vCPUs (Intel Xeon), summing to 47 s.", "BoltzTraP2, band interpolation and Boltzmann transport (10 atoms, 9 bands, 208 irreducible k-points): 9 s on 4 vCPUs (AMD EPYC).", "Together these used 14 vCPU-minutes."]}}